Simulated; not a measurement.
{"formula": "CdZrCl6", "space_group": "P-31m", "property": "electric field gradients and quadrupole couplings", "method": {"name": "r²SCAN+rVV10", "program": "dft", "known_error": "In our tests on 74 crystals, 83 quadrupole couplings of various elements lay typically 10% from the measured ones, and within 25% four times in five, though small ones can be far off."}, "notes": ["The gradients are for atoms at rest. Vzz is the tensor's principal value of largest size. A coupling is the size of eQVzz/h, for the isotope's tabulated quadrupole moment Q (Stone, IAEA, INDC(NDS)-0833, 2021).", "The remaining notes are on the crystal's structure and ground state.", "The gap of a halide in r²SCAN+rVV10 is typically 25 to 35% too narrow, by our tests."], "structure": {"cell": {"a": 6.252, "c": 6.505}, "sites": [["Cd", "1a", 0, 0, 0], ["Zr", "1b", 0, 0, 0.5], ["Cl", "6k", 0.3166, 0, 0.2692]], "relaxed_in": "r²SCAN+rVV10", "starting_structure": "a calculated one from the Alexandria database"}, "values": {"sites": {"Cd": {"Vzz_1e21_V_per_m2": -3.84, "asymmetry": 0.0}, "Zr": {"Vzz_1e21_V_per_m2": -1.16, "asymmetry": 0.0, "isotope": "91Zr", "quadrupole_coupling_size_MHz": 4.93, "highest_NQR_line_MHz": 1.48}, "Cl": {"Vzz_1e21_V_per_m2": -7.7, "asymmetry": 0.24, "Vzz_axis": "at right angles to c", "isotope": "35Cl", "quadrupole_coupling_size_MHz": 15.2, "highest_NQR_line_MHz": 7.68}}}, "ground_state": {"method": "r²SCAN+rVV10", "program": "dft", "energy_above_hull_meV_per_atom": 62, "magnetic_order": "none"}, "notes_on_the_results": {"notes": ["By Löwdin's projections, Cl's p orbital along the axis of Vzz holds 1.89 electrons, and the two across it 1.79 each on average. These counts move charge from anions to cations, so they compare only between sites with like neighbours, and to about 0.03 electron. In our tests an imbalance of under 0.2 electron followed the gradient poorly.", "The remaining notes are on the crystal's structure and ground state.", "The crystal's relaxation began in space group C2/m with 8 atoms in the primitive cell, and ended within 0.03 Å of the higher symmetry of space group P-31m."]}, "run_times": {"this_property": ["r²SCAN+rVV10 single point with electric field gradients (8 atoms, 180 k-points): 21 s on 4 vCPUs (Intel Xeon).", "r²SCAN+rVV10 single point (8 atoms, 180 k-points): 34 s on 4 vCPUs (Intel Xeon).", "Together these used 3.7 vCPU-minutes."]}}